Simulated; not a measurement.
{"formula": "CaAu7Ga2Sn2", "space_group": "Cmmm", "property": "relaxed structure and formation energy", "method": {"name": "r²SCAN", "program": "dft", "known_error": "On alloys and other crystals with few anions or none in our tests, it missed measured formation enthalpies by 0.05 eV per atom and volumes by 1.5% on average. Its competing phases and elements may have used any of our builds. Put on one zero, their energies agreed within 0.13 meV per atom in nine of ten, but about one magnetic run in fifty ended in another state."}, "notes": ["DFT took every step of the relaxation. No distortion of lower symmetry was looked for, except any that an order of spins or orbitals brings, so the crystal may be unstable against one.", "The values with spin–orbit coupling rest on a further run, with no atom moved. All the others leave it out.", "The hull is built from a list of measured and predicted phases of these elements, in the same method. Most of those were relaxed by a learned potential and then loosely by DFT, which in a few left the potential's cell as it was.", "In our tests the cohesive energies of 22 transition metals missed by 0.4 eV per atom on average, and a compound carries its elements' errors in proportion.", "The states at the Fermi level are averaged over about 0.1 eV.", "A label such as Au1 counts that element's sites, in the structure's order.", "The formation energy is relative to fcc Ca, fcc Au, α-Ga and grey Sn.", "Our list of phases has no other structure of this formula, so none was compared.", "r²SCAN puts grey tin, the reference for Sn, about 0.1 eV per atom too far below white tin, the metal (against the real difference in Mehl et al., arXiv:2010.07168). So a metal's formation energy can be about 0.1 eV too high for each Sn atom, as our fit to measured intermetallics also finds, with a wide scatter. That changes its energy above the hull only where elemental Sn is a competing phase."], "caution": "Some of these results are doubtful; see the notes after them.", "structure": {"cell": {"a": 6.408, "b": 7.181, "c": 10.51}, "sites": [["Ca", "2a", 0, 0, 0], ["Au", "2b", 0.5, 0, 0], ["Au", "4j", 0, 0.3096, 0.5], ["Au", "8m", 0.25, 0.25, 0.1731], ["Ga", "4l", 0, 0.5, 0.2798], ["Sn", "4k", 0, 0, 0.3434]], "relaxed_in": "r²SCAN", "before_relaxation": {"source": "a calculated one from the Alexandria database", "space_group": "C2/m", "cell": {"a": 7.116, "b": 6.188, "c": 11.315, "beta": 90.73}, "sites": [["Ca", "2a", 0, 0, 0], ["Au", "2b", 0, 0.5, 0], ["Au", "4i", 0.3062, 0, 0.503], ["Au", "8j", 0.2489, 0.2524, 0.1718], ["Ga", "4i", 0.4963, 0, 0.2903], ["Sn", "4i", 0.0005, 0, 0.3448]]}}, "values": {"formation_energy_eV_per_atom": -0.22, "energy_above_hull_meV_per_atom": 122, "cohesive_energy_eV_per_atom": 3.41, "band_gap_eV": 0.0, "states_at_fermi_level_per_eV_per_atom": 0.29, "unenhanced_sommerfeld_coefficient_mJ_per_K2_per_mol_of_atoms": 0.68, "density_g_per_cm3": 12.33, "volume_Å3_per_atom": 20.15, "magnetic_order": "none", "formation_energy_with_spin_orbit_eV_per_atom": -0.213, "band_gap_with_spin_orbit_eV": 0.0, "states_at_fermi_level_with_spin_orbit_per_eV_per_atom": 0.29, "dimensions_of_bonding": 3, "is_polar": false, "nearest_neighbours_Å": {"Au–Ga": 2.65, "Au–Sn": 2.77, "Ca–Au": 3.02}, "neighbours": {"Ca": "12 Au (8 at 3.02, 2 at 3.20 and 2 at 3.59 Å)", "Au1": "2 Ga at 2.94 Å, 8 Au at 3.02 Å and 4 Ca (2 at 3.20 and 2 at 3.59 Å)", "Au2": "2 Ga at 2.69 Å, 3 Au (1 at 2.73 and 2 at 3.32 Å) and 2 Sn at 2.77 Å", "Au3": "2 Ga at 2.65 Å (130° apart), 2 Sn at 3.00 Å, 2 Ca at 3.02 Å and 4 Au (2 at 3.02 and 2 at 3.20 Å)", "Ga": "7 Au (4 at 2.65, 2 at 2.69 and 1 at 2.94 Å) and 2 Sn at 3.27 Å", "Sn": "6 Au (2 at 2.77 and 4 at 3.00 Å), 2 Ga at 3.27 Å and 1 Sn at 3.29 Å"}, "shortest_distances_of_other_pairs_Å": {"Ca–Sn": 3.61}, "lowest_mixture_of_other_formulas": [{"formula": "Ca2Au9Ga3", "space_group": "C2/c", "share_of_atoms": 0.583, "formation_energy_eV_per_atom": -0.48, "structure_is_from": "Alexandria"}, {"formula": "AuSn", "space_group": "P6_3/mmc", "share_of_atoms": 0.333, "formation_energy_eV_per_atom": -0.13, "structure_is_from": "the Materials Project"}, {"formula": "AuGa", "space_group": "Pnma", "share_of_atoms": 0.083, "formation_energy_eV_per_atom": -0.219, "structure_is_from": "the Materials Project"}], "energy_above_that_mixture_meV_per_atom": 122, "lower_form_from_a_second_start": {"space_group": "C2/m", "cell": {"a": 7.156, "b": 7.09, "c": 9.853, "beta": 92.53}, "sites": [["Ca", "2a", 0, 0, 0], ["Au", "2b", 0, 0.5, 0], ["Au", "4i", 0.3162, 0, 0.5266], ["Au", "8j", 0.2104, 0.2907, 0.1964], ["Ga", "4i", 0.4142, 0, 0.2666], ["Sn", "4i", 0.0179, 0, 0.3374]]}}, "notes_on_the_results": {"notes": ["The crystal's relaxation began in space group C2/m with 12 atoms in the primitive cell, and ended within 0.03 Å of the higher symmetry of space group Cmmm.", "Started from a learned potential's guess instead, DFT relaxes the crystal into another form, with space group C2/m and 20.81 Å³ per atom, which is 18 meV per atom lower, and which the energy above the hull doesn't count.", "Neighbours in that form: Ca has 12 Au at 3.16 to 3.58 Å and 2 Sn at 3.32 Å. Au1 has 2 Ga at 2.72 Å, 4 Au at 2.82 Å and 4 Ca (2 at 3.54 and 2 at 3.58 Å) [4 more Au at 3.56 Å]. Au2 has 2 Ga at 2.69 and 2.74 Å, 3 Au (1 at 2.71 and 2 at 3.12 Å) and 2 Sn at 2.77 and 2.79 Å. Au3 has 2 Ga at 2.60 and 2.70 Å, 3 Au (1 at 2.82, 1 at 2.97 and 1 at 3.12 Å), 2 Sn at 2.87 and 2.95 Å and 2 Ca at 3.16 and 3.26 Å. Ga has 7 Au at 2.60 to 2.74 Å and 1 Sn at 2.95 Å. Sn has 6 Au at 2.77 to 2.95 Å, 1 Ga at 2.95 Å, 1 Sn at 3.23 Å and 1 Ca at 3.32 Å. The shortest Ca–Ga distance is 3.87 Å.", "The other values and the later notes are of the crystal, and not of that form.", "No lower state came from starting with parallel spins."]}, "run_times": {"relaxation_and_ground_state": ["The learned potential PET-MAD, first guess at the structure, which DFT may not use (12 atoms): 15 s on 4 vCPUs (AMD EPYC).", "r²SCAN single point, 4 runs (12 atoms): from 20 s (128 k-points, light settings) to 34 s (48 k-points, spin-polarised) on 4 vCPUs (Intel Xeon), summing to 1.8 min.", "r²SCAN single point, 5 runs (12 atoms): from 12 s (128 k-points, spin-polarised, light settings) to 24 s (384 k-points) on 16 vCPUs (Intel Xeon), summing to 78 s.", "r²SCAN relaxation, 5 runs (12 atoms): from 11 s (64 k-points, 5 steps) to 77 s (384 k-points, 10 steps) on 16 vCPUs (Intel Xeon), summing to 4.2 min.", "r²SCAN single point with band energies (12 atoms, 180 k-points, bands at 287 k-points): 45 s on 16 vCPUs (Intel Xeon).", "r²SCAN single point with density of states (12 atoms, 72 k-points, 576-point k-mesh for the density of states): 30 s on 16 vCPUs (Intel Xeon).", "r²SCAN+SOC single point with density of states (12 atoms, 72 k-points, 576-point k-mesh for the density of states): 64 s on 16 vCPUs (Intel Xeon).", "Together these used 2.2 vCPU-hours."]}}